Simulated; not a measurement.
{"formula": "Ga2SbAs", "space_group": "I-42d", "property": "point defect", "of": {"defect": "O on Sb's site"}, "method": {"name": "DD-RSH-CAM supercell at one k-point, with the atoms held where r²SCAN+rVV10 left them after a search in PBEsol, and corrected for its size", "program": "Our DFT code for the hybrid's energies, with VASP 6.6.1 for the search and the defect's orbitals, our DFT code for the band gap and the permittivities, and pydefect 0.10.1 for the correction", "known_error": "Seventeen donors' levels were 0.19 eV from measured ones on average, but the six deeper than 0.1 eV were 0.4 off and the worst 1.7. Those checks against measurement, and any on this hybrid's levels in the notes, took its energies from VASP, and weren't repeated with our DFT code's, which are used here."}, "notes": ["Charges from +1 to −3 were calculated, in a supercell of 48 atoms whose images lie 11.0 Å apart. There, at one mean-value k-point, away from Γ, VASP relaxed 18 defect structures with PBEsol, and then, with r²SCAN+rVV10, the best at each charge that the defect held. A relaxation stops, often at its first step in the second functional, once it is predicted to gain under 4 meV more in the first or 8 meV in the second, and that gain is counted. One that runs out of steps may have up to 50 meV left. The size correction (after Kumagai and Oba) uses a static permittivity of 15.0 to 15.2 by axis.", "Only the nearest neighbours are listed, so longer bonds may be left out.", "The remaining notes are on the crystal's structure and ground state.", "Without spin–orbit coupling, a narrow gap in r²SCAN+rVV10 of a compound of Sb, Te, Hg or Tl can be too wide as well as too narrow.", "With spin–orbit coupling a gap in r²SCAN+rVV10 is usually too narrow, so it needn't be nearer the real one than the gap without."], "values": {"host_band_gap_eV": 1.21, "stable_charges": [1, -1], "transition_levels": [{"charges": "+1/-1", "above_valence_band_eV": 0.29, "below_conduction_band_eV": 0.92}]}, "structure": {"cell": {"a": 5.88, "c": 11.717}, "sites": [["Ga", "8d", 0.2749, 0.25, 0.125], ["Sb", "4a", 0, 0, 0], ["As", "4b", 0, 0, 0.5]], "relaxed_in": "r²SCAN+rVV10", "starting_structure": "a calculated one from the Alexandria database"}, "ground_state": {"method": "r²SCAN+rVV10", "program": "our DFT code", "energy_above_hull_meV_per_atom": 17, "magnetic_order": "none"}, "notes_on_the_results": {"notes": ["VASP then ran DD-RSH-CAM on four of the defect's structures and on the perfect cell, with the atoms held. Those are the states that were stable in r²SCAN or might become so, and the hybrid hasn't tested any other charge. The valence-band top is the perfect cell's highest level, moved by r²SCAN's step from its k-point to the true top, and the gap of 1.2 eV is DD-RSH-CAM's by our DFT code. These values leave out spin–orbit coupling, which narrows the ground state's gap by 0.15 eV. DD-RSH-CAM's share of exact exchange falls from 100% at short range to 7% at long range, which is the inverse of the crystal's electronic permittivity, and is half way between at 0.4 Å. Our DFT code then ran each of VASP's DD-RSH-CAM supercells again, with its own PAW files, starting from VASP's spins, and sought no other spin. The hybrid's energies and forces, the potentials for its size corrections and the perfect cell's levels are all our DFT code's. VASP's runs give only the shapes and heights of the defect's orbitals, which decide whether a state counts, and the atoms' shares of the spin.", "As the Fermi level rises through the gap, the defect's charge goes from +1 to −1. (+1/−1) lies 0.29 eV above the valence-band top and 0.92 eV below the conduction-band bottom. It takes more than one electron at once (negative U), and there the charge 0 lies 0.15 eV higher.", "Counting from the valence-band top, the study from r²SCAN+rVV10's energies, in HSE06's gap of 1.1 eV, has (0/−1) at 0.07 eV. That puts (0/−1) 1.00 eV below HSE06's conduction-band bottom.", "At a charge of +1, it has 4 Ga at 2.20 to 2.24 Å, where Sb had 4 Ga at 2.63 Å. At a charge of −1, it has 3 Ga at 1.96 to 2.02 Å, where Sb had 4 Ga at 2.63 Å (of which 1 Ga is now 3.27 Å away), and lies 0.8 Å off the site, and one Ga atom has moved 1.5 Å towards the defect's site."]}, "run_times": {"this_property": ["Our DFT code, r²SCAN DFPT permittivity and Born charges with their ground state (8 atoms, 200 k-points, further k-points of its own for the field's response): 61 s on 16 vCPUs (AMD EPYC).", "Our DFT code, RPA@r²SCAN dielectric matrix at one q-point with its ground state (8 atoms, 4 k-points, 845 empty bands, 150 eV screening cutoff): 19 s on 16 vCPUs (AMD EPYC).", "Our DFT code, DD-RSH-CAM single point (8 atoms, 75 k-points): 25 s on 16 vCPUs (AMD EPYC).", "Our DFT code, DD-RSH-CAM's screened stand-in single point with band energies (8 atoms, 75 k-points, bands at 3 k-points): 49 s on 16 vCPUs (AMD EPYC).", "Our DFT code, r²SCAN single point, 2 runs (8 atoms): 12 s (200 k-points) and 13 s (75 k-points) on 4 vCPUs.", "Our DFT code, r²SCAN single point with band energies, 3 runs (8 atoms): from 8 s (5×5×5 k-mesh, bands at 4 k-points) to 15 s (147 k-points, bands at 3 k-points) on 4 vCPUs (Intel Xeon), summing to 37 s.", "Our DFT code, HSE06 single point with band energies (8 atoms, 75 k-points, bands at 2 k-points): 61 s on 16 vCPUs (AMD EPYC).", "Our DFT code, r²SCAN DFPT Γ-point phonons, permittivity and Born charges with their ground state (8 atoms, 200 k-points, further k-points of its own for the field's response): 78 s on 16 vCPUs (AMD EPYC).", "pydefect, finite-size charge corrections, 25 runs: 2 to 4 s each on 4 vCPUs, summing to 61 s.", "Our DFT code, DD-RSH-CAM single point of a supercell, 5 runs (48 atoms, 1 k-point): from 3.7 min to 7.9 min (spin-polarised) on 4 vCPUs (Intel Xeon), summing to 27 min.", "Its runs, timed or not, include those on the perfect crystal, and the semilocal search for the defect's structures."]}}